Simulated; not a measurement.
{"material": "amorphous SiO₂/largely crystalline HfO₂ with an oxide layer of Sm, at 3.6×10¹⁴ cations/cm²", "family": "thinner and thicker dipole layers between amorphous silica and largely crystalline hafnia", "design": {"dopant": "Sm", "codopant": null, "share": 50, "cations": 4}, "added_cations_1e14_per_cm2": {"Sm": 3.63}, "method": "Learned potentials made this structure. NEP89 quenched the two films, and PET-MAD relaxed them, and then, with every mass set to 25 u, melted the middle of the stack at 5000 K, held it at 3200 K for 4.5 ps, cooled it to 1400 K in 9 ps and then to 100 K, and relaxed it. r²SCAN in our DFT code at 500 eV (PAW, Γ point, dipole correction) then relaxed it for up to 12 steps, towards 0.12 eV/Å. Atoms tagged 0 stayed where the potentials put them, and those tagged 2 moved as one body. The undoped stacks' and crystalline oxides' values were calculated beforehand in our DFT code, with the same PAW files. A threshold shift is the vacuum step of a blank, which is the same stack with a layer of HfO₂, less this stack's. The learned potential is poor for open 4f shells, so it melted Y in place of Sm, and only the DFT relaxation tells the two apart. There Sm is trivalent, with its 4f electrons held in the core, so their levels are left out of the gap. The blank's layer has as many cations as this one. What HSE06 adds to the blank is taken from a blank with eight. No cell was tested for whether bonds still join the silica to the hafnia.", "check_against_measurements": "At this dose the method failed its check. With La, Al and Y, mean shifts from the blank were 0.165 V off, where predicting no shift gives 0.166, though the three came out in the measured order. From the stack with no layer, which wasn't the check's zero, they were 0.05 V off. The measured values were interpolated or scaled from other doses, and the other elements and quantities are unchecked at this one. No measured shift was compared for Sm.", "limits": "There is no silicon channel, gate metal or fixed charge, and the layer was put at the interface by hand. The potentials have no explicit long-range electrostatics. PET-MAD's energies favour large dipoles more than r²SCAN's do, so it probably exaggerates differences between layers. The slab's free faces can set its gap. The melt's height is fixed by an assumed volume for each oxide, which the added thickness mostly repeats.", "note": "This is one small glass. Its step scatters from glass to glass by 0.6 to 1.2 V, depending on the layer, so only the mean of many is a prediction. A state's shares are as our DFT code divides it among the atoms, and another division would give other shares.", "caution": "Some of these results are doubtful; see the notes after them.", "zero_of_the_shifts": "The blank only adds HfO₂ to HfO₂, which should shift nothing, yet its vacuum step lies 0.21 ± 0.05 V from that of the stack with no layer, for an unknown cause. So the zero of these shifts is unsure by about that much, and those from the blank were mostly more negative than the measured ones.", "threshold_shift_of_all_cells_V": {"mean": -0.344, "standard_error": 0.074, "cells": 128, "mean_from_the_stack_with_no_layer": -0.13}, "r2SCAN": {"vacuum_step_hafnia_less_silica_eV": -1.742, "slab_gap_eV": 4.128, "highest_filled_state_shares": {"O": 0.95, "Si": 0.02, "Hf": 0.01, "Sm": 0.01}, "lowest_empty_state_shares": {"O": 0.4, "Si": 0.0, "Hf": 0.6, "Sm": 0.0}, "threshold_shift_V": 0.345, "largest_force_left_eV_per_angstrom": 0.07, "dopants": {"Sm": {"effective_coordination_number": 4.9, "oxygen_bond_angstrom": 2.345, "share_of_its_oxygens_on_Si": 0.61, "share_of_its_oxygens_on_Hf": 0.5}}, "Si_O_Si_bridges": 43, "oxygens_on_one_Si": 10, "O_O_bonds": 0}, "structure_from_the_learned_potentials": {"cell_angstrom": [10.5, 10.5, 28.0], "elements": "O Si Si Si O O O Si O O O Si Si O Si O Si Si Si O Si O O Si O O O Si Si O O O O O Si O O Si O O Si O O O O Si O O Si O O O O Si O Si O O O Si Si O O Si O O O O O O O O O O O O O O O Hf O O O Hf O O O Hf O O Hf O Hf O O O O Hf O O O Hf O O Hf O O Hf Hf Hf O O O Hf O Hf O O O O O Hf Hf Hf Hf O O O Hf Hf O O Hf O O O Hf Hf Hf O Hf O O O Sm O O Sm Sm Sm O O O O", "tags": "0011110000011011100100011010011000111010011111001101010011111000110111101221211111121212122121112112222112212112212122121212211112221222112122211111111111", "positions_angstrom": [[3.377, 3.662, 6.097], [4.443, 4.417, 7.08], [7.208, 6.556, 9.333], [4.046, 2.723, 14.914], [7.378, 5.243, 10.351], [1.086, 7.544, 12.82], [4.053, 10.207, 8.545], [3.452, 9.07, 7.542], [10.32, 10.194, 5.91], [0.429, 7.787, 7.193], [9.6, 4.135, 7.408], [3.249, 10.043, 11.984], [4.871, 0.422, 9.734], [0.727, 4.237, 5.453], [1.734, 4.432, 14.14], [4.604, 10.038, 11.07], [0.764, 8.324, 11.452], [1.226, 7.245, 8.542], [0.24, 4.218, 8.527], [0.152, 4.074, 14.035], [5.361, 7.169, 7.025], [0.87, 9.965, 8.365], [9.397, 2.346, 5.419], [8.193, 8.763, 11.567], [0.927, 1.282, 10.044], [4.699, 8.564, 6.638], [7.84, 2.494, 10.68], [9.644, 3.925, 5.821], [10.428, 0.563, 9.04], [1.971, 9.39, 11.218], [9.004, 0.202, 9.676], [4.219, 6.012, 6.958], [7.773, 5.666, 8.052], [6.551, 6.678, 6.033], [1.597, 1.947, 11.331], [4.47, 1.946, 10.027], [9.861, 3.991, 9.905], [0.819, 9.331, 6.865], [2.694, 4.901, 12.928], [2.749, 7.837, 8.38], [1.814, 3.294, 6.299], [7.801, 7.823, 10.249], [2.805, 1.112, 12.081], [3.596, 9.275, 13.338], [8.638, 3.734, 18.643], [4.333, 4.772, 12.766], [6.019, 4.172, 6.688], [0.948, 5.666, 8.638], [7.724, 0.896, 10.354], [6.462, 0.516, 9.425], [9.992, 1.498, 7.787], [9.791, 9.009, 11.646], [1.41, 1.772, 5.889], [3.858, 3.434, 10.109], [2.364, 9.515, 6.414], [7.235, 5.285, 6.543], [5.133, 6.004, 13.44], [2.329, 3.267, 10.666], [0.634, 7.631, 10.006], [8.453, 4.052, 10.763], [8.985, 4.116, 13.876], [4.112, 3.984, 8.605], [5.928, 7.349, 8.553], [10.37, 1.303, 6.205], [4.749, 3.433, 13.628], [0.438, 2.067, 12.415], [1.483, 3.366, 7.897], [7.578, 8.204, 12.93], [5.23, 8.982, 18.22], [7.581, 10.408, 11.702], [4.592, 4.44, 11.184], [8.346, 4.826, 5.426], [6.855, 0.991, 16.93], [3.369, 5.12, 20.763], [10.368, 10.369, 20.76], [8.683, 1.253, 18.831], [6.868, 7.647, 20.573], [1.84, 5.655, 15.197], [3.248, 9.039, 16.608], [3.406, 7.86, 18.385], [5.153, 6.472, 18.954], [1.598, 1.266, 18.903], [5.075, 3.754, 18.769], [10.369, 3.646, 22.149], [10.278, 6.6, 16.964], [8.617, 2.352, 22.52], [1.841, 3.761, 18.326], [1.618, 0.983, 21.043], [4.155, 3.607, 16.313], [5.118, 7.605, 22.528], [3.369, 3.644, 22.146], [4.878, 1.311, 14.973], [5.12, 0.982, 21.043], [8.543, 6.462, 18.857], [1.54, 6.522, 18.893], [8.521, 2.597, 14.22], [3.367, 2.393, 20.559], [8.785, 0.097, 17.041], [5.132, 1.219, 18.877], [1.622, 4.792, 22.58], [3.368, 10.366, 20.757], [8.618, 6.238, 21.06], [1.618, 2.352, 22.513], [6.708, 6.575, 16.782], [1.444, 5.39, 17.168], [8.619, 10.049, 22.577], [10.369, 5.122, 20.767], [6.822, 7.749, 18.492], [10.368, 8.902, 22.155], [1.64, 10.406, 17.105], [10.451, 1.389, 16.844], [5.118, 2.351, 22.515], [10.361, 2.397, 20.562], [8.609, 5.155, 17.114], [5.119, 4.791, 22.578], [10.331, 7.928, 18.461], [10.36, 7.649, 20.574], [8.616, 7.606, 22.535], [8.335, 9.009, 18.286], [6.867, 2.395, 20.56], [3.314, 1.126, 16.972], [8.618, 0.985, 21.045], [6.875, 2.504, 18.42], [5.121, 6.234, 21.056], [6.87, 3.644, 22.148], [8.796, 0.08, 15.032], [6.086, 9.324, 15.329], [10.332, 4.085, 16.859], [5.017, 10.412, 16.674], [3.369, 8.9, 22.152], [6.87, 5.12, 20.765], [1.62, 10.047, 22.574], [10.427, 2.683, 18.423], [5.117, 10.047, 22.574], [1.616, 7.606, 22.527], [8.62, 4.793, 22.581], [5.173, 5.1, 17.324], [3.443, 2.462, 18.462], [6.869, 8.9, 22.154], [1.369, 10.258, 15.072], [1.619, 6.235, 21.057], [6.869, 10.367, 20.76], [3.366, 7.645, 20.571], [6.873, 3.991, 16.954], [6.977, 0.491, 14.082], [8.361, 5.274, 14.884], [1.705, 8.982, 18.643], [2.186, 8.265, 14.501], [0.082, 1.49, 14.422], [6.68, 7.098, 14.445], [10.381, 9.318, 17.03], [3.43, 6.277, 17.105], [2.37, 2.936, 14.646], [8.708, 4.451, 12.316]]}, "structure_after_r2SCAN": {"cell_angstrom": [10.5, 10.5, 28.0], "elements": "O Si Si Si O O O Si O O O Si Si O Si O Si Si Si O Si O O Si O O O Si Si O O O O O Si O O Si O O Si O O O O Si O O Si O O O O Si O Si O O O Si Si O O Si O O O O O O O O O O O O O O O Hf O O O Hf O O O Hf O O Hf O Hf O O O O Hf O O O Hf O O Hf O O Hf Hf Hf O O O Hf O Hf O O O O O Hf Hf Hf Hf O O O Hf Hf O O Hf O O O Hf Hf Hf O Hf O O O Sm O O Sm Sm Sm O O O O", "tags": "0011110000011011100100011010011000111010011111001101010011111000110111101221211111121212122121112112222112212112212122121212211112221222112122211111111111", "positions_angstrom": [[3.377, 3.662, 6.097], [4.443, 4.417, 7.08], [7.186, 6.521, 9.324], [3.798, 2.38, 14.907], [7.317, 5.187, 10.324], [1.101, 7.235, 12.633], [4.053, 10.207, 8.545], [3.452, 9.07, 7.542], [10.32, 10.194, 5.91], [0.429, 7.787, 7.193], [9.6, 4.135, 7.408], [3.244, 9.979, 11.979], [4.898, 0.381, 9.718], [0.727, 4.237, 5.453], [1.453, 3.966, 14.046], [4.589, 9.985, 11.032], [0.71, 8.225, 11.455], [1.226, 7.245, 8.542], [0.24, 4.218, 8.527], [-0.132, 3.694, 14.076], [5.361, 7.169, 7.025], [0.87, 9.965, 8.365], [9.397, 2.346, 5.419], [8.13, 8.69, 11.572], [0.935, 1.22, 10.038], [4.699, 8.564, 6.638], [7.805, 2.412, 10.514], [9.644, 3.925, 5.821], [10.428, 0.563, 9.04], [1.877, 9.363, 11.345], [9.033, 0.113, 9.664], [4.219, 6.012, 6.958], [7.773, 5.666, 8.052], [6.551, 6.678, 6.033], [1.64, 1.903, 11.302], [4.589, 1.927, 10.023], [9.838, 3.982, 9.893], [0.819, 9.331, 6.865], [2.367, 4.455, 12.802], [2.749, 7.837, 8.38], [1.814, 3.294, 6.299], [7.812, 7.754, 10.246], [2.85, 1.068, 12.055], [3.695, 9.171, 13.277], [8.416, 3.232, 18.486], [4.004, 4.592, 12.83], [6.019, 4.172, 6.688], [0.948, 5.666, 8.638], [7.721, 0.809, 10.275], [6.475, 0.386, 9.351], [9.992, 1.498, 7.787], [9.724, 8.872, 11.795], [1.41, 1.772, 5.889], [3.889, 3.378, 10.093], [2.364, 9.515, 6.414], [7.235, 5.285, 6.543], [4.524, 5.988, 13.498], [2.349, 3.168, 10.532], [0.559, 7.697, 9.94], [8.39, 3.965, 10.684], [8.741, 3.709, 13.787], [4.112, 3.984, 8.605], [5.928, 7.349, 8.553], [10.37, 1.303, 6.205], [4.523, 3.392, 13.837], [0.487, 2.04, 12.365], [1.483, 3.366, 7.897], [7.331, 8.194, 12.875], [5.019, 8.505, 18.163], [7.566, 10.33, 11.62], [4.521, 4.309, 11.299], [8.346, 4.826, 5.426], [6.69, 0.55, 16.77], [3.168, 4.605, 20.596], [10.167, 9.854, 20.593], [8.506, 0.75, 18.676], [6.666, 7.132, 20.406], [1.676, 5.181, 15.094], [3.11, 8.575, 16.523], [3.195, 7.366, 18.25], [4.964, 5.979, 18.815], [1.38, 0.758, 18.742], [4.899, 3.26, 18.686], [10.168, 3.131, 21.982], [10.074, 6.099, 16.817], [8.416, 1.837, 22.353], [1.606, 3.268, 18.233], [1.417, 0.468, 20.876], [3.815, 3.111, 16.398], [4.916, 7.09, 22.362], [3.168, 3.129, 21.979], [4.68, 1.02, 14.899], [4.919, 0.466, 20.876], [8.335, 5.969, 18.708], [1.34, 6.02, 18.743], [8.252, 2.178, 13.985], [3.166, 1.878, 20.393], [8.598, -0.39, 16.879], [4.928, 0.702, 18.652], [1.421, 4.277, 22.413], [3.167, 9.851, 20.59], [8.417, 5.723, 20.893], [1.416, 1.837, 22.347], [6.501, 6.1, 16.666], [1.236, 4.889, 17.037], [8.418, 9.534, 22.41], [10.168, 4.607, 20.6], [6.619, 7.282, 18.345], [10.166, 8.386, 21.989], [1.436, 9.882, 16.93], [10.268, 0.899, 16.658], [4.917, 1.836, 22.348], [10.16, 1.882, 20.395], [8.393, 4.669, 16.978], [4.918, 4.276, 22.412], [10.111, 7.43, 18.293], [10.158, 7.134, 20.407], [8.414, 7.091, 22.368], [8.132, 8.518, 18.126], [6.666, 1.88, 20.394], [3.081, 0.638, 16.832], [8.417, 0.47, 20.879], [6.688, 2.034, 18.259], [4.919, 5.718, 20.89], [6.669, 3.129, 21.981], [8.59, -0.377, 14.892], [5.879, 8.86, 15.361], [10.123, 3.599, 16.753], [4.818, 10.005, 16.699], [3.167, 8.385, 21.985], [6.669, 4.605, 20.598], [1.418, 9.532, 22.407], [10.23, 2.169, 18.265], [4.916, 9.532, 22.408], [1.414, 7.09, 22.36], [8.419, 4.278, 22.414], [4.971, 4.621, 17.243], [3.217, 2.004, 18.294], [6.667, 8.384, 21.988], [1.265, 9.729, 14.913], [1.417, 5.72, 20.89], [6.668, 9.852, 20.593], [3.165, 7.13, 20.405], [6.632, 3.502, 16.801], [6.694, 0.115, 13.947], [8.094, 4.827, 14.814], [1.485, 8.469, 18.48], [2.395, 7.744, 14.316], [-0.092, 0.963, 14.222], [6.448, 6.833, 14.363], [10.169, 8.821, 16.863], [3.238, 5.794, 16.978], [2.143, 2.519, 14.598], [8.559, 4.236, 12.265]]}, "notes_on_the_results": {"known_limit": "Where our DFT code holds a lanthanide's 4f shell in the core, it uses pslibrary's PAW files with an added f projector. That projector was set by agreement with VASP, so a repeat in VASP isn't wholly independent. "}, "run_times": ["melt and quench of 2 cells with the learned potential PET-MAD, 64 runs (154 atoms): 2,962 to 6,970 s each on 4 vCPUs (AMD EPYC).", "r²SCAN relaxation in our DFT code, 128 runs (154 atoms): 125 to 928 s each on 16 vCPUs (AMD EPYC, Intel Xeon).", "HSE06 single point in our DFT code, 4 runs (154 atoms): 391 to 704 s each on 16 vCPUs (AMD EPYC, Intel Xeon)."]}